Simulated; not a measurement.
{"material": "amorphous Si₇₄Mg₁₈La₈ oxynitride with 27% N", "nominal_atomic_percent": {"La": 3.11, "Mg": 7.01, "N": 16.49, "O": 44.58, "Si": 28.81}, "how_its_cells_were_made": "The learned potential PET-MAD-S 1.6 cooled 6 melts of about 102 atoms (starting temperature 3600 to 4200 K) at 80 to 93 K/ps, with its pressure corrected to DFT's, to 45% of their starting temperature, and then to 300 K in a few ps. VASP, in r²SCAN+rVV10 without spin, then relaxed each glass's atoms and volume at 0 K. Springs kept the hot anions from pairing. So fast a quench leaves more disorder than a real glass has, and the composition may really crystallise or unmix.", "cell": "Number 1 of 6. One cell's values scatter about the glass's.", "atoms_in_the_cell": {"La": 3, "Mg": 7, "N": 17, "O": 46, "Si": 30}, "structure": {"method": "A learned potential's quench, last relaxed in r²SCAN+rVV10 by our DFT code.", "cubic_cell_side_angstrom": 11.027, "positions_angstrom": {"La": [[9.08, 4.02, 0.87], [4.63, 4.87, 6.55], [2.23, 2.39, 4.28]], "Mg": [[4.28, 5.1, 2.93], [1.01, 1.99, 11.03], [6.95, 6.63, 0.85], [5.63, 7.65, 3.46], [1.99, 8.15, 2.1], [8.12, 1.57, 4.09], [0.48, 10.73, 6.06]], "N": [[9.85, 1.72, 10.87], [6.17, 1.2, 3.81], [7.08, 5.43, 6.12], [5.38, 3.6, 2.25], [0.4, 4.02, 7.71], [9.8, 1.63, 7.87], [10.56, 5.33, 10.18], [9.22, 6.63, 1.17], [9.3, 3.43, 5.7], [4.99, 0.9, 7.88], [7.95, 10.92, 0.63], [8.79, 10.7, 8.99], [1.23, 10.86, 4.12], [3.01, 2.91, 7.0], [1.78, 6.73, 3.5], [2.09, 3.28, 9.93], [1.46, 9.38, 7.52]], "O": [[2.24, 0.75, 8.33], [6.99, 4.72, 0.36], [2.56, 4.23, 2.77], [9.12, 5.12, 3.36], [1.22, 1.45, 1.9], [9.63, 10.48, 6.09], [5.84, 9.17, 8.28], [7.55, 8.5, 10.27], [5.32, 11.0, 1.54], [0.43, 4.22, 4.01], [3.15, 5.86, 11.01], [6.5, 2.12, 0.39], [4.71, 3.85, 10.54], [0.43, 5.33, 1.59], [3.07, 8.84, 4.52], [9.91, 9.33, 11.02], [5.87, 10.89, 10.13], [9.48, 7.76, 3.83], [5.35, 7.31, 10.34], [4.52, 3.44, 4.67], [8.64, 7.67, 6.48], [3.72, 0.18, 3.45], [3.61, 9.85, 9.22], [2.39, 6.98, 6.29], [7.48, 1.99, 9.06], [7.16, 3.39, 4.36], [5.74, 9.48, 3.69], [8.71, 2.13, 2.28], [0.74, 7.65, 0.35], [0.17, 8.26, 5.74], [10.07, 0.06, 2.34], [10.27, 5.94, 5.52], [0.5, 1.89, 5.88], [7.46, 0.63, 6.8], [7.23, 6.88, 2.81], [4.29, 6.47, 4.55], [1.01, 9.77, 1.63], [6.87, 6.81, 8.33], [3.33, 8.41, 0.8], [3.12, 0.31, 5.92], [6.53, 3.04, 6.88], [3.15, 4.98, 8.53], [0.42, 6.79, 8.03], [4.96, 6.6, 1.74], [9.11, 5.49, 7.95], [1.19, 10.21, 10.14]], "Si": [[9.04, 1.39, 9.38], [9.83, 7.51, 5.39], [5.35, 10.92, 3.18], [8.95, 0.14, 7.32], [5.03, 10.49, 8.85], [2.09, 10.21, 8.77], [9.17, 0.93, 1.27], [0.66, 0.08, 2.57], [4.12, 7.11, 0.44], [5.73, 2.82, 3.68], [8.5, 9.84, 10.42], [10.74, 6.35, 0.44], [2.82, 7.23, 4.72], [10.0, 4.63, 4.65], [2.81, 10.45, 4.53], [10.56, 2.76, 6.84], [0.45, 9.25, 0.17], [1.31, 5.22, 2.95], [1.13, 7.84, 7.02], [6.36, 8.0, 9.26], [8.81, 6.69, 2.8], [7.58, 3.87, 5.85], [3.38, 1.29, 7.26], [5.83, 3.58, 0.67], [6.57, 1.63, 7.72], [6.36, 0.52, 0.48], [2.03, 3.64, 8.24], [3.26, 4.47, 10.16], [10.65, 5.42, 8.52], [7.96, 6.35, 7.19]]}}, "density": {"method": "The volume that VASP's r²SCAN+rVV10 gave after the learned potential's quench.", "known_error": "It was 4% from the measured density (root mean square) in 45 oxide glasses and dense films.", "g_per_cm3": 2.98}, "thermal_conductivity": {"method": "Calculated by the harmonic theory of Allen and Feldman, in r²SCAN+rVV10 without spin, by our plane-wave PAW DFT code. That relaxed the cell's atoms again at its volume, to 0.003 eV/Å, and found its force constants by perturbation theory, at 500 eV and Γ. They were interpolated to 4×4×4 wavevectors, with the long-ranged forces of the Born charges. A mode's diffusivity sums its couplings to the others by the heat flux, and we gave that sum's delta function a Gaussian's standard deviation of 1.5 meV, which is four spacings of the lower half of the modes. The modes have Bose–Einstein statistics, and the structure is frozen at every temperature. Anharmonicity, the long free paths of sound waves, any electrons' heat and a film's interfaces are left out.", "known_error": "It usually reads low, and it failed its check on films. For about 55 bulk oxide glasses at room temperature, it gave a median 0.8 of the measured value, and 0.65 to 1.1 for eight in ten. About a quarter of those were measured as diffusivities, which we multiplied by our own heat capacities. For 19 oxide and nitride films the median was 0.8 too, but that range was 0.5 to 1.6, and it predicted the changes between one laboratory's films no better than assuming none. In–Zn and In–Ga–Zn oxides read 0.45 to 0.75, and no oxide of Hf or Zr could be checked. Other temperatures are nearly unchecked, and the cold values can be much lower still, as Si₃N₄'s was at 100 K.", "at_300_k_w_per_m_k": 0.964, "along_x_y_and_z_at_300_k_w_per_m_k": [1.01, 0.867, 1.02], "by_temperature_w_per_m_k": {"100 K": 0.436, "150 K": 0.638, "200 K": 0.783, "250 K": 0.887, "300 K": 0.964, "400 K": 1.07, "500 K": 1.13, "600 K": 1.17}}, "dielectric_response": {"method": "Perturbation theory in r²SCAN+rVV10 by our DFT code, on a shifted 2×2×2 mesh, with the ions' part from the harmonic modes at Γ. One soft mode can dominate that part in a cell.", "known_error": "These weren't themselves checked against measurements. In 356 oxide cells both constants were a median 2% above those of a method in VASP, whose static constant erred by about 25% against measured oxides. That one was 1.6 to 1.8 times too high for five of nine films with much La or Zr, and only 0.4 to 0.6 of the four highest measured constants, those of Nb₂O₅, SrTa₂O₆, LaLuO₃ and a bismuth borate.", "electronic_dielectric_constant": 2.9, "static_dielectric_constant": 8.28, "mean_born_charges_e": {"La": 3.76, "Mg": 2.05, "N": -2.15, "O": -1.84, "Si": 3.18}}, "run_times": ["r²SCAN+rVV10 relaxation, perturbation theory with a field and Allen–Feldman sums in our DFT code (103 atoms): 415 s on 16 vCPUs (AMD EPYC)."]}